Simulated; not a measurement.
{"formula": "NbNi3P2", "space_group": "Pm", "property": "plasma frequency and Fermi velocity", "method": {"name": "r²SCAN", "program": "The DFT code and BoltzTraP2 26.3.1", "known_error": "In our tests on 28 metals, its plasma frequencies missed the measured ones by 13% in the median and were mostly too high, most of all in the magnets Fe and FeSn, at 1.7 and 2.6 times the measured."}, "notes": ["BoltzTraP2 interpolated the bands from 686 irreducible k-points. The sums over the Fermi surface are at 300 K, without spin–orbit coupling. The plasma frequency is Drude's, unscreened. All electrons are taken to have one mean free path λ, which isn't calculated. Correlations that make electrons heavier are left out."], "values": {"plasma_frequency_eV": 1.99, "rms_fermi_velocity_1e5_m_per_s": 2.34, "resistivity_times_mean_free_path_1e-16_ohm_m2": 30.5, "lowest_plasma_frequency_eV": 1.75, "highest_plasma_frequency_eV": 2.12, "resistivity_times_mean_free_path_along_best_axis_1e-16_ohm_m2": 26.9, "resistivity_times_mean_free_path_along_worst_axis_1e-16_ohm_m2": 39.1}, "structure": {"cell": {"a": 5.87, "b": 3.544, "c": 10.431, "beta": 90.88}, "sites": [["Nb", "1a", 0, 0, 0], ["Nb", "1a", 0.0154, 0, 0.5879], ["Nb", "1a", 0.5064, 0, 0.095], ["Ni", "1a", 0.4091, 0, 0.7641], ["Ni", "1a", 0.524, 0, 0.4866], ["Ni", "1a", 0.9144, 0, 0.3128], ["Ni", "1b", 0.06, 0.5, 0.7959], ["Ni", "1b", 0.1732, 0.5, 0.1822], ["Ni", "1b", 0.199, 0.5, 0.4258], ["Ni", "1b", 0.5655, 0.5, 0.2984], ["Ni", "1b", 0.6773, 0.5, 0.6585], ["Ni", "1b", 0.6582, 0.5, 0.9056], ["P", "1a", 0.3042, 0, 0.3037], ["P", "1a", 0.7934, 0, 0.7889], ["P", "1b", 0.3015, 0.5, 0.9594], ["P", "1b", 0.315, 0.5, 0.6316], ["P", "1b", 0.8067, 0.5, 0.4558], ["P", "1b", 0.8074, 0.5, 0.1377]], "relaxed_in": "r²SCAN", "starting_structure": "a calculated one from the Materials Project"}, "ground_state": {"method": "r²SCAN", "program": "dft", "energy_above_hull_meV_per_atom": 39, "magnetic_order": "none"}, "notes_on_the_results": {"notes": ["The plasma frequency is 2.12 eV at 14° from the normal to the bc plane, 2.09 along b and 1.75 at 14° from c, with a root mean square of 1.99. On their own k-mesh, these sums have 0.33 states per eV and atom at the Fermi level.", "The resistivity times λ is 26.9 × 10⁻¹⁶ Ω m² along b, 28.1 at 16° from the normal to the bc plane and 39.1 at 16° from c, with a harmonic mean of 30.5."]}, "run_times": {"this_property": ["r²SCAN single point with band energies, 5 runs (18 atoms, 210 k-points): from 27 s (bands at 104 k-points) to 77 s (bands at 686 k-points) on 16 vCPUs, summing to 4.3 min.", "BoltzTraP2, band interpolation and Boltzmann transport, 3 runs (18 atoms, 6 bands): from 4 s (104 irreducible k-points) to 6 s (686 irreducible k-points) on 4 vCPUs (AMD EPYC), summing to 14 s.", "Together these used 69 vCPU-minutes."]}}